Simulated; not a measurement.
{"formula": "Ni2O(PO4)", "space_group": "I4_1/amd", "property": "magnetic moments under pressure", "method": {"name": "r²SCAN+U (U = 2.4 eV on Ni), from cells of slightly less and more volume with the shape and atoms relaxed, at 0 K", "program": "dft", "known_error": "In our tests of r²SCAN on three strongly magnetic metals, the net moment's fall with pressure was within 12% of the measured one in two of them, but three times too small in YFe₂, and in 29 crystals whose d ln m/d ln V was 1 or more, another meta-GGA found no magnetic order in half, and typically differed by a factor of two in the rest."}, "notes": ["The remaining notes are on the crystal's structure and ground state.", "r²SCAN+U can choose the wrong magnetic order, or give one to a crystal that really has none."], "caution": "Some of these results are doubtful; see the notes after them.", "values": {"log_moment_slope_with_log_volume": 0.44, "hydrostatic_bulk_modulus_GPa": 165}, "structure": {"origin_choice": 2, "cell": {"a": 5.306, "c": 11.863}, "sites": [["Ni", "8c", 0, 0, 0], ["P", "4b", 0, 0.25, 0.375], ["O", "4a", 0, 0.75, 0.125], ["O", "16h", 0, 0.006, 0.3058]], "relaxed_in": "r²SCAN+U (U = 2.4 eV on Ni)", "starting_structure": "a calculated one from the Materials Project"}, "ground_state": {"method": "r²SCAN+U", "program": "dft", "energy_above_hull_meV_per_atom": 33, "magnetic_order": "ferromagnetic"}, "notes_on_the_results": {"notes": ["With 2% less and more volume (steps of 0.02 in ln V), and the shape and atoms relaxed, in the same magnetic order, the pressure changes by +3.47 and −3.14 GPa, which is a bulk modulus of 165 GPa. Each 1% of volume changes a by 0.23% and c by 0.55%.", "The integral of the spin density's size, which is 0.44 μB per atom, changes by −0.86% when squeezed and by +0.89% when stretched, so d ln m/d ln V is 0.44. The net moment doesn't change.", "Its elastic constants didn't settle whether the structure is mechanically stable, and these results are for it with its symmetry kept.", "The remaining notes are on the crystal's structure and ground state.", "The crystal comes out as a metal with its U, which suits insulators: a U favours moments, and an order of charges or orbitals that would open a gap can be missed."]}, "run_times": {"this_property": ["r²SCAN+U relaxation in a fixed cell, 5 runs (16 atoms, 600 k-points, spin-polarised): from 15 s (1 step) to 32 s (3 steps) on 16 vCPUs (AMD EPYC), summing to 2.1 min."]}}